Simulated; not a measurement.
{"material": "amorphous Be₀.₅Zr₀.₅O₁.₀₉N₀.₂₇ on monolayer WS₂", "family": "amorphous insulators on monolayer channels", "design": {"channel": "WS2", "host": "Zr", "guest": "Be", "share": 0.5, "nitrogen": 0.2}, "what": "one periodic stack of amorphous Be₀.₅Zr₀.₅O₁.₀₉N₀.₂₇ and monolayer WS₂, with two interfaces", "formula": "Be28W12Zr28H8N16O64S24", "method": "A stack is periodic, with one perfect trigonal prismatic sheet of 12 formula units between the two faces of a film of the insulator. The film was melted and quenched alone by the learned potential PET-MAD, with every mass set to 25 u, and four hydrogens on each face, which extra anions balance (two H₂O in an oxide). Restraints kept it within 21 Å, the anions apart, and each hydrogen on an anion near its face. That potential, with D3's dispersion, laid the sheet on the film and set the stack's height. Then r²SCAN+rVV10 relaxed its atoms for up to about eight steps at Γ, and r²SCAN at one other k-point lined up the sheet and the film's middle by the potentials at their atoms. The insulator's edges are medians over 6 cells of the glass alone, which PET-MAD quenched and r²SCAN relaxed. They are from PBE0 with 1/ε∞ of exact exchange, in one snapshot of PET-MAD's zero-point and 300 K vibrations. The sheet is cut from the 2H crystal, as r²SCAN+rVV10 relaxes that. Its edges are the free sheet's in HSE06, each moved as spin–orbit coupling moves r²SCAN's. The code is our DFT code, but for the crystal, the spin–orbit shifts and the glass's ε∞, which are VASP's.", "check_against_measurements": {"summary": "This method failed its check, against 20 barriers for holes by photoemission on MoS₂ and WS₂ of one or more layers. A change of insulator was 1.31 eV off (root mean square), where 0.5 was allowed and predicting no change gives 1.28. The values were 1.0 eV off, and the worst, one each of TiO₂ and ZnO, 2.5 eV. Three changes of channel on silica were 0.95 eV off, against 0.57. Six conduction edges by internal photoemission were from 0.4 eV too low to 1.4 eV too high. These figures are from before hydrogen was tethered to the anions in the melt. The channel's gap, which the barrier for electrons subtracts, is unchecked, as are the density, the permittivity and the bonds.", "properties": {}}, "caveats": ["The barriers rest on the dipoles of the film's faces, which the potential and the assumed amount of hydrogen set, and the standard errors leave that out. The potential feels no long-range field, and nothing keeps a film unpolarised. So a stack's barriers are for the film's middle, between faces whose own can differ by 2 eV. An insulator that is grown on a sheet may meet it quite differently, and its screening of the sheet's gap isn't included.", "A stack has a gap if r²SCAN gives it over 0.3 eV at its one k-point. The others are averaged in, and the mean is unsound if they are the majority.", "By our own rule, a cell is partly crystallised if its cations' strongest Bragg peak is over half a perfect crystal's. Glassy ones have 0.15 to 0.4 of it, and some lie between.", "The hybrid's gaps of these glasses can miss those of real films by about 2 eV either way. Silica's is 9.9 eV against a measured 8.9 (Afanas'ev and Stesmans, 2000).", "The quick quench leaves defects in some films, such as molecules of water, or silicon with under four anions."], "against_photoemission": "This very pair wasn't compared. In the check's ZrO₂ on monolayer WS₂, the barrier for holes is 0.57 eV below one group's measured value. Nitrogen moves the valence edge, and this design may miss by another amount.", "this_stack": {"electron_barrier_ev": 1.652, "hole_barrier_ev": 0.876, "r2scan_gap_at_one_k_point_ev": 2.3}, "mean_of_all_stacks": {"electron_barrier_ev": 1.713, "hole_barrier_ev": 0.813, "percent_with_a_gap": 100.0}, "partly_crystallised": false, "strongest_bragg_peak_of_the_cations": 0.198, "closest_pair_across_without_hydrogen": {"atoms": "S–Be", "angstrom": 2.53}, "hydrogens_on_no_anion": 0, "oxygens_with_two_or_more_hydrogens": 0, "quench_ps": 14.7, "structure_from_learned_potential": {"lattice_angstrom": [[10.97, 0.0, 0.0], [-5.485, 9.5, 0.0], [0.0, 0.0, 24.51]], "sites_fractional": [["W", 0.2081, 0.6807, 0.0588], ["S", 0.8754, 0.3478, 0.996], ["S", 0.8747, 0.3462, 0.123], ["W", 0.3755, 0.0139, 0.0583], ["S", 0.0409, 0.6795, 0.9953], ["S", 0.0427, 0.6819, 0.1232], ["W", 0.2084, 0.1814, 0.0584], ["S", 0.8745, 0.846, 0.9943], ["S", 0.8753, 0.8483, 0.1223], ["W", 0.3748, 0.5137, 0.0587], ["S", 0.0425, 0.1817, 0.9945], ["S", 0.0409, 0.1801, 0.1222], ["W", 0.5403, 0.8462, 0.0577], ["S", 0.2085, 0.5139, 0.9951], ["S", 0.2086, 0.5142, 0.1226], ["W", 0.5417, 0.3482, 0.0589], ["S", 0.2087, 0.0141, 0.9948], ["S", 0.2081, 0.0146, 0.1213], ["W", 0.7084, 0.6823, 0.0592], ["S", 0.3756, 0.3477, 0.9951], ["S", 0.375, 0.3476, 0.1225], ["W", 0.8758, 0.0138, 0.0578], ["S", 0.5414, 0.6793, 0.9947], ["S", 0.5408, 0.6811, 0.1223], ["W", 0.7088, 0.1807, 0.0585], ["S", 0.3739, 0.8471, 0.9944], ["S", 0.3756, 0.848, 0.122], ["W", 0.8766, 0.5146, 0.0601], ["S", 0.5425, 0.1824, 0.9951], ["S", 0.5435, 0.1821, 0.1217], ["W", 0.0412, 0.8466, 0.0586], ["S", 0.7112, 0.517, 0.9972], ["S", 0.7084, 0.515, 0.123], ["W", 0.042, 0.3472, 0.059], ["S", 0.708, 0.0141, 0.9942], ["S", 0.708, 0.0121, 0.1203], ["O", 0.7087, 0.9084, 0.5154], ["O", 0.1017, 0.4821, 0.3908], ["O", 0.0328, 0.4971, 0.254], ["O", 0.3637, 0.4575, 0.7823], ["O", 0.2143, 0.8796, 0.4138], ["O", 0.8144, 0.992, 0.7807], ["Zr", 0.5974, 0.2384, 0.3941], ["Zr", 0.1812, 0.0246, 0.563], ["Be", 0.9739, 0.4144, 0.4363], ["O", 0.4716, 0.2295, 0.3257], ["N", 0.791, 0.6299, 0.83], ["O", 0.951, 0.817, 0.4376], ["Be", 0.6389, 0.7735, 0.4785], ["Zr", 0.944, 0.6815, 0.6062], ["Zr", 0.7115, 0.6854, 0.6753], ["Zr", 0.7366, 0.4877, 0.4846], ["N", 0.0065, 0.2898, 0.7185], ["O", 0.7927, 0.4426, 0.892], ["O", 0.3201, 0.333, 0.6797], ["Zr", 0.4961, 0.172, 0.5264], ["Be", 0.6017, 0.0119, 0.6165], ["O", 0.5172, 0.374, 0.5108], ["Be", 0.5687, 0.0943, 0.8079], ["Zr", 0.0381, 0.4843, 0.7132], ["Be", 0.3543, 0.9931, 0.4453], ["Be", 0.85, 0.2779, 0.3471], ["O", 0.5948, 0.867, 0.618], ["O", 0.5736, 0.9679, 0.774], ["N", 0.9298, 0.206, 0.3105], ["Be", 0.7595, 0.0835, 0.2949], ["O", 0.2989, 0.7935, 0.6023], ["O", 0.0115, 0.3928, 0.4979], ["O", 0.5689, 0.0412, 0.5565], ["Be", 0.8737, 0.4305, 0.2678], ["Zr", 0.5736, 0.1786, 0.2635], ["O", 0.7809, 0.5529, 0.6623], ["O", 0.6966, 0.0895, 0.2371], ["O", 0.8824, 0.4324, 0.3337], ["O", 0.8497, 0.1667, 0.5495], ["O", 0.6947, 0.8141, 0.4174], ["N", 0.4147, 0.4844, 0.4058], ["O", 0.6953, 0.3217, 0.5953], ["Be", 0.4449, 0.2031, 0.7994], ["O", 0.993, 0.6847, 0.3432], ["Be", 0.6093, 0.2951, 0.7335], ["Zr", 0.4131, 0.733, 0.6609], ["O", 0.9351, 0.5443, 0.4364], ["N", 0.2833, 0.4122, 0.518], ["Zr", 0.8121, 0.4536, 0.8062], ["O", 0.3632, 0.8847, 0.696], ["Be", 0.042, 0.9077, 0.6937], ["N", 0.038, 0.0848, 0.5864], ["Be", 0.3058, 0.9332, 0.2747], ["N", 0.5376, 0.9952, 0.4365], ["Be", 0.7275, 0.5442, 0.8917], ["Zr", 0.0162, 0.169, 0.3793], ["O", 0.8604, 0.2509, 0.4117], ["N", 0.6335, 0.0968, 0.6714], ["O", 0.8585, 0.0504, 0.6663], ["Zr", 0.114, 0.5958, 0.3215], ["O", 0.7273, 0.3599, 0.243], ["Zr", 0.7928, 0.1404, 0.7291], ["Zr", 0.7357, 0.0912, 0.4753], ["O", 0.1163, 0.8611, 0.6498], ["Zr", 0.0717, 0.8853, 0.3631], ["O", 0.5891, 0.3809, 0.7848], ["O", 0.0059, 0.561, 0.7813], ["O", 0.0885, 0.3504, 0.5967], ["N", 0.9025, 0.5583, 0.5391], ["O", 0.1438, 0.3065, 0.436], ["Be", 0.3307, 0.3265, 0.7472], ["O", 0.6844, 0.1701, 0.3323], ["Be", 0.6543, 0.8959, 0.7928], ["O", 0.3834, 0.0421, 0.2238], ["O", 0.5546, 0.2999, 0.6749], ["O", 0.9231, 0.9522, 0.3589], ["Be", 0.8658, 0.5335, 0.376], ["O", 0.8932, 0.8033, 0.7207], ["Be", 0.2364, 0.4591, 0.5755], ["Be", 0.1633, 0.0739, 0.7726], ["Zr", 0.4014, 0.836, 0.5301], ["O", 0.5703, 0.5022, 0.8948], ["O", 0.9138, 0.062, 0.4517], ["Zr", 0.4849, 0.5398, 0.5417], ["O", 0.6933, 0.273, 0.4836], ["Be", 0.6548, 0.4251, 0.6326], ["N", 0.4656, 0.1163, 0.8541], ["N", 0.6943, 0.4605, 0.3996], ["N", 0.4231, 0.1655, 0.4391], ["Zr", 0.0732, 0.1958, 0.6629], ["Be", 0.4263, 0.4986, 0.6529], ["Zr", 0.331, 0.2917, 0.4446], ["O", 0.7439, 0.2137, 0.8198], ["Zr", 0.0751, 0.7395, 0.4762], ["O", 0.7826, 0.3444, 0.7318], ["Be", 0.7637, 0.8523, 0.3345], ["O", 0.6678, 0.6341, 0.4873], ["O", 0.045, 0.8254, 0.5438], ["O", 0.6883, 0.9334, 0.3206], ["O", 0.2534, 0.5892, 0.7167], ["O", 0.1106, 0.0617, 0.7105], ["O", 0.0677, 0.9601, 0.8127], ["Be", 0.26, 0.8614, 0.6512], ["Be", 0.5002, 0.013, 0.7204], ["O", 0.3405, 0.6932, 0.3683], ["N", 0.3699, 0.5735, 0.6063], ["O", 0.5398, 0.4728, 0.617], ["N", 0.5109, 0.6311, 0.7023], ["Zr", 0.8143, 0.9551, 0.589], ["O", 0.1858, 0.1324, 0.4974], ["Zr", 0.509, 0.8866, 0.3628], ["O", 0.2053, 0.1616, 0.372], ["Zr", 0.5626, 0.5472, 0.8205], ["Be", 0.3076, 0.1411, 0.3323], ["Zr", 0.8709, 0.8387, 0.8006], ["O", 0.2223, 0.7672, 0.2646], ["Zr", 0.0665, 0.2313, 0.5182], ["N", 0.3191, 0.9662, 0.5131], ["Be", 0.8663, 0.9007, 0.4275], ["Be", 0.3679, 0.561, 0.7405], ["O", 0.7037, 0.6975, 0.3226], ["O", 0.3081, 0.2004, 0.7807], ["O", 0.3722, 0.1717, 0.5971], ["O", 0.2162, 0.994, 0.305], ["Be", 0.6306, 0.2258, 0.647], ["N", 0.804, 0.7688, 0.6049], ["O", 0.5088, 0.1404, 0.7559], ["O", 0.4393, 0.9673, 0.3105], ["O", 0.2276, 0.6843, 0.486], ["Zr", 0.6224, 0.6028, 0.3902], ["O", 0.633, 0.757, 0.8159], ["Zr", 0.2792, 0.5467, 0.4374], ["O", 0.4703, 0.6966, 0.4922], ["O", 0.0012, 0.5297, 0.6357], ["Zr", 0.9117, 0.3847, 0.5702], ["Be", 0.4194, 0.2848, 0.6452], ["H", 0.6779, 0.0213, 0.2089], ["H", 0.1763, 0.7279, 0.2303], ["H", 0.9868, 0.2632, 0.2778], ["H", 0.327, 0.0509, 0.1955], ["H", 0.7934, 0.3838, 0.9212], ["H", 0.371, 0.0322, 0.864], ["H", 0.5066, 0.1674, 0.8897], ["H", 0.7734, 0.1859, 0.8521]]}, "structure_after_r2scan": {"lattice_angstrom": [[10.97, 0.0, 0.0], [-5.485, 9.5, 0.0], [0.0, 0.0, 24.51]], "sites_fractional": [["W", 0.2429, 0.7226, 0.0555], ["S", 0.9115, 0.3899, 0.9925], ["S", 0.9092, 0.3886, 0.1207], ["W", 0.4089, 0.055, 0.0551], ["S", 0.0753, 0.7212, 0.9915], ["S", 0.0769, 0.7231, 0.12], ["W", 0.2424, 0.2233, 0.0558], ["S", 0.9087, 0.8889, 0.9911], ["S", 0.9098, 0.8902, 0.1196], ["W", 0.4093, 0.5558, 0.056], ["S", 0.0768, 0.224, 0.9916], ["S", 0.0753, 0.2218, 0.12], ["W", 0.576, 0.8891, 0.0549], ["S", 0.2427, 0.5552, 0.9919], ["S", 0.2431, 0.5567, 0.1201], ["W", 0.5754, 0.39, 0.0559], ["S", 0.2418, 0.056, 0.9913], ["S", 0.2411, 0.0551, 0.1182], ["W", 0.7425, 0.7241, 0.0561], ["S", 0.4079, 0.3886, 0.9922], ["S", 0.4091, 0.3892, 0.1203], ["W", 0.9099, 0.0562, 0.055], ["S", 0.5755, 0.7217, 0.9914], ["S", 0.5758, 0.7237, 0.1199], ["W", 0.7438, 0.2231, 0.0559], ["S", 0.4088, 0.8885, 0.9909], ["S", 0.4101, 0.8892, 0.1191], ["W", 0.9101, 0.5558, 0.0565], ["S", 0.5765, 0.2236, 0.9922], ["S", 0.5753, 0.2218, 0.1193], ["W", 0.0748, 0.888, 0.0551], ["S", 0.7446, 0.5591, 0.9932], ["S", 0.7425, 0.5566, 0.1202], ["W", 0.0762, 0.3893, 0.0564], ["S", 0.7432, 0.0568, 0.991], ["S", 0.7436, 0.0554, 0.1186], ["O", 0.7066, 0.8991, 0.5158], ["O", 0.0918, 0.4682, 0.3911], ["O", 0.0307, 0.4892, 0.2543], ["O", 0.3528, 0.4462, 0.783], ["O", 0.2019, 0.8699, 0.4148], ["O", 0.8082, 0.9836, 0.781], ["Zr", 0.5908, 0.2245, 0.3961], ["Zr", 0.1723, 0.012, 0.5639], ["Be", 0.9638, 0.4028, 0.4365], ["O", 0.464, 0.2195, 0.3266], ["N", 0.7825, 0.6188, 0.8304], ["O", 0.9403, 0.8066, 0.4378], ["Be", 0.6321, 0.7646, 0.4791], ["Zr", 0.9395, 0.6714, 0.607], ["Zr", 0.7025, 0.6745, 0.6732], ["Zr", 0.7269, 0.4757, 0.4854], ["N", 0.9983, 0.282, 0.719], ["O", 0.7663, 0.4206, 0.8929], ["O", 0.316, 0.3219, 0.6805], ["Zr", 0.4892, 0.1628, 0.5286], ["Be", 0.5948, 0.002, 0.6172], ["O", 0.5074, 0.3631, 0.5133], ["Be", 0.5608, 0.0822, 0.8081], ["Zr", 0.0305, 0.4765, 0.7146], ["Be", 0.33, 0.9856, 0.4476], ["Be", 0.843, 0.2696, 0.3472], ["O", 0.5906, 0.8582, 0.6201], ["O", 0.5659, 0.9569, 0.7737], ["N", 0.9202, 0.1953, 0.3104], ["Be", 0.7501, 0.074, 0.2953], ["O", 0.2888, 0.7808, 0.6029], ["O", 0.005, 0.3827, 0.4977], ["O", 0.5616, 0.029, 0.557], ["Be", 0.8716, 0.4205, 0.2677], ["Zr", 0.5679, 0.1716, 0.2648], ["O", 0.7772, 0.5444, 0.6632], ["O", 0.6772, 0.0654, 0.2366], ["O", 0.8756, 0.4237, 0.3335], ["O", 0.8434, 0.1585, 0.5514], ["O", 0.6866, 0.8059, 0.4176], ["N", 0.4091, 0.4788, 0.4085], ["O", 0.686, 0.3138, 0.5956], ["Be", 0.4372, 0.1928, 0.7997], ["O", 0.9863, 0.6752, 0.345], ["Be", 0.6029, 0.2872, 0.7344], ["Zr", 0.4074, 0.723, 0.6623], ["O", 0.9242, 0.531, 0.4367], ["N", 0.2749, 0.4044, 0.5191], ["Zr", 0.8032, 0.442, 0.8074], ["O", 0.3591, 0.8774, 0.6956], ["Be", 0.0313, 0.8966, 0.6937], ["N", 0.0331, 0.0774, 0.5874], ["Be", 0.3011, 0.9255, 0.2758], ["N", 0.5417, 0.9914, 0.4355], ["Be", 0.7158, 0.5341, 0.8906], ["Zr", 0.0108, 0.1622, 0.3797], ["O", 0.8515, 0.2419, 0.412], ["N", 0.6283, 0.0898, 0.6714], ["O", 0.8529, 0.0419, 0.6675], ["Zr", 0.1092, 0.5868, 0.3226], ["O", 0.7269, 0.346, 0.2411], ["Zr", 0.7865, 0.1304, 0.7297], ["Zr", 0.7304, 0.0822, 0.4764], ["O", 0.1097, 0.8513, 0.6508], ["Zr", 0.062, 0.8762, 0.3628], ["O", 0.5785, 0.3705, 0.7855], ["O", 0.9988, 0.544, 0.7851], ["O", 0.0814, 0.3421, 0.5974], ["N", 0.8961, 0.5486, 0.5388], ["O", 0.1401, 0.2982, 0.4366], ["Be", 0.3233, 0.3165, 0.7482], ["O", 0.6785, 0.163, 0.3325], ["Be", 0.6481, 0.8868, 0.7928], ["O", 0.3801, 0.035, 0.2238], ["O", 0.5472, 0.2928, 0.6756], ["O", 0.9145, 0.9443, 0.3595], ["Be", 0.8573, 0.5227, 0.3757], ["O", 0.8841, 0.7914, 0.7213], ["Be", 0.2293, 0.4508, 0.5768], ["Be", 0.1545, 0.0627, 0.7726], ["Zr", 0.3901, 0.825, 0.5309], ["O", 0.5604, 0.4952, 0.895], ["O", 0.9095, 0.0548, 0.4518], ["Zr", 0.4773, 0.5318, 0.542], ["O", 0.6848, 0.2632, 0.485], ["Be", 0.6469, 0.4186, 0.6333], ["N", 0.4532, 0.0995, 0.8538], ["N", 0.6844, 0.4486, 0.4009], ["N", 0.4161, 0.1559, 0.4404], ["Zr", 0.0654, 0.1867, 0.6632], ["Be", 0.4221, 0.4888, 0.6535], ["Zr", 0.3257, 0.2833, 0.4454], ["O", 0.7342, 0.202, 0.8207], ["Zr", 0.0605, 0.7244, 0.476], ["O", 0.774, 0.3376, 0.7326], ["Be", 0.7554, 0.844, 0.3356], ["O", 0.6603, 0.6252, 0.4875], ["O", 0.039, 0.8134, 0.5439], ["O", 0.6786, 0.9231, 0.3206], ["O", 0.2453, 0.5804, 0.7175], ["O", 0.1019, 0.051, 0.7109], ["O", 0.0601, 0.9507, 0.8136], ["Be", 0.2524, 0.8504, 0.6518], ["Be", 0.4952, 0.0043, 0.7206], ["O", 0.3273, 0.6821, 0.369], ["N", 0.3633, 0.5632, 0.6076], ["O", 0.5477, 0.484, 0.6178], ["N", 0.5031, 0.6216, 0.7041], ["Zr", 0.8082, 0.9473, 0.5895], ["O", 0.1821, 0.1246, 0.4988], ["Zr", 0.5003, 0.8739, 0.3643], ["O", 0.1984, 0.1519, 0.3725], ["Zr", 0.5533, 0.5396, 0.8202], ["Be", 0.3006, 0.1308, 0.333], ["Zr", 0.8641, 0.8294, 0.8007], ["O", 0.2167, 0.7599, 0.2658], ["Zr", 0.0618, 0.2229, 0.5189], ["N", 0.3128, 0.959, 0.5144], ["Be", 0.8589, 0.8931, 0.4277], ["Be", 0.3583, 0.5508, 0.7413], ["O", 0.6977, 0.6891, 0.3233], ["O", 0.3001, 0.1887, 0.7807], ["O", 0.3626, 0.1558, 0.6002], ["O", 0.2094, 0.9844, 0.3054], ["Be", 0.6247, 0.2192, 0.6474], ["N", 0.8083, 0.7677, 0.6059], ["O", 0.5036, 0.1318, 0.7563], ["O", 0.4341, 0.9583, 0.3116], ["O", 0.2181, 0.6751, 0.486], ["Zr", 0.6169, 0.5939, 0.3913], ["O", 0.6254, 0.7484, 0.8164], ["Zr", 0.2665, 0.5342, 0.4392], ["O", 0.4641, 0.6914, 0.4936], ["O", 0.9936, 0.5185, 0.6358], ["Zr", 0.9054, 0.3747, 0.5704], ["Be", 0.4002, 0.2537, 0.6513], ["H", 0.6182, 0.9665, 0.2288], ["H", 0.1683, 0.7196, 0.232], ["H", 0.9794, 0.2514, 0.2778], ["H", 0.3219, 0.0506, 0.1985], ["H", 0.7082, 0.3332, 0.9118], ["H", 0.3571, 0.0125, 0.8594], ["H", 0.4839, 0.1425, 0.8915], ["H", 0.7693, 0.1761, 0.8521]]}, "definitions": "The barrier for holes is the channel's valence edge less the insulator's, and that for electrons is the insulator's conduction edge less the channel's. By our own rule, the glass's valence edge passes over one filled level for every 20 anions, which in oxides usually puts it 0.2 to 0.7 eV under the highest, and with nitrogen can put it further. Its conduction edge passes over up to as many empty levels that are spread over fewer than ten atoms.", "run_times": ["r²SCAN and HSE06 on the channel in our DFT code, 2 runs (3 to 12 atoms): 22 to 28 s each on 16 vCPUs (AMD EPYC, Intel Xeon).", "melt, quench and vibrations of the glass with PET-MAD, 6 runs (118 atoms): 1,727 to 2,788 s each on 4 vCPUs (AMD EPYC).", "r²SCAN relaxation of the glass in our DFT code, 6 runs (118 atoms): 115 to 285 s each on 16 vCPUs (AMD EPYC, Intel Xeon).", "levels of the glass in our DFT code, once with HSE06 and twice with dielectric-dependent PBE0, 6 runs (118 atoms): 166 to 316 s each on 16 vCPUs (AMD EPYC, Intel Xeon).", "melt and quench of the film with PET-MAD, 16 runs (144 atoms): 1,504 to 3,617 s each on 4 vCPUs (AMD EPYC, Intel Xeon).", "relaxation of the sheet on the film with PET-MAD and D3, 16 runs (180 atoms): 311 to 709 s each on 4 vCPUs (AMD EPYC, Intel Xeon).", "r²SCAN+rVV10 relaxation of the stack in our DFT code, 16 runs (180 atoms): 58 to 144 s each on 16 vCPUs (AMD EPYC, Intel Xeon)."]}